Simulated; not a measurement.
{"formula": "C8H7N9O8", "space_group": "P-1", "property": "orbital make-up of the electronic states", "method": {"name": "r²SCAN+rVV10, with Löwdin's projections of the states", "program": "our DFT code", "known_error": "In our tests on 61 crystals, our DFT code and VASP agreed within 0.05 eV on a centre and 1 point on a share nine times in ten, but another choice of orbitals often changes a share by 10 to 60% of itself, and typically moves a centre by 0.1 eV, or by 0.3 for an early metal's d and 0.7 for a metal's p."}, "notes": ["Our DFT code projects the states on free atoms' orbitals, made orthogonal by Löwdin's method, and our own script averages over energy, so counts and shares are approximate.", "A shell's centre is the mean energy of the middle 80% of its filled states, over all its element's atoms, and its marks are the means around their 10% and 90% points. Its count includes its share of the bonds, so a formally empty shell has one too.", "What a shell has below the lowest energy that is counted, as in the 2s bands of N, O and F, is left out, so its count can be short.", "Energies are from the valence-band top, and states are counted down to −12 eV. A shell may have gaps between its marks, so its centre is a mean and needn't be a level. Weight in a distant band can pull a mark far out, and the centre too.", "The shares of the highest filled and the lowest empty state are means over any states that are degenerate with them. Those within 0.3 eV can differ, since a flatter band nearby can outweigh that state.", "The rest of the states lies in shells that aren't named, such as most elements' outer s, or in no orbital, as between the atoms.", "The remaining notes are on the crystal's structure and ground state.", "In a crystal of molecules, the gap in r²SCAN+rVV10 was typically 35 to 45% narrower than by G₀W₀ in our tests."], "structure": {"cell": {"a": 8.448, "b": 9.248, "c": 9.543, "alpha": 113.62, "beta": 105.79, "gamma": 92.59}, "sites": [["C", "2i", 0.117, 0.2136, 0.4853], ["C", "2i", 0.2265, 0.8551, 0.1058], ["C", "2i", 0.2378, 0.8987, 0.9863], ["C", "2i", 0.238, 0.5743, 0.2382], ["C", "2i", 0.3269, 0.7903, 0.9015], ["C", "2i", 0.3449, 0.3101, 0.7578], ["C", "2i", 0.3401, 0.649, 0.1852], ["C", "2i", 0.345, 0.5123, 0.3323], ["H", "2i", -0.0005, 0.1357, 0.451], ["H", "2i", 0.102, 0.338, 0.5411], ["H", "2i", 0.1537, 0.192, 0.3782], ["H", "2i", 0.173, 0.9053, 0.2016], ["H", "2i", 0.2753, 0.408, 0.7879], ["H", "2i", 0.3142, 0.4475, 0.396], ["H", "2i", 0.3681, 0.2655, 0.8494], ["O", "2i", 0.0119, 0.3625, 0.8624], ["O", "2i", -0.0038, 0.4749, 0.2517], ["O", "2i", 0.133, 0.1295, 0.0688], ["O", "2i", 0.205, 0.9334, 0.4308], ["O", "2i", 0.2067, 0.0541, 0.8522], ["O", "2i", 0.2493, 0.7242, 0.6327], ["O", "2i", 0.4232, 0.0285, 0.6477], ["O", "2i", 0.4864, 0.1975, 0.2285], ["N", "2i", 0.0637, 0.5617, 0.2069], ["N", "2i", 0.1878, 0.0363, 0.968], ["N", "2i", 0.2465, 0.1868, 0.6041], ["N", "2i", 0.2948, 0.0419, 0.5587], ["N", "2i", 0.306, 0.729, 0.0869], ["N", "2i", 0.3667, 0.7723, 0.7565], ["N", "2i", 0.3711, 0.6883, 0.9622], ["N", "2i", 0.4996, 0.4547, 0.6627], ["N", "2i", 0.5042, 0.3724, 0.7531]], "relaxed_in": "r²SCAN+rVV10", "starting_structure": "a measured one from the Crystallography Open Database"}, "values": {"filled_shells": {"C 2p": {"electrons_per_atom": 2.6, "centre_eV": -4.93, "lower_mark_eV": -9.3, "upper_mark_eV": -0.7}, "H 1s": {"electrons_per_atom": 0.7, "centre_eV": -5.23, "lower_mark_eV": -9.0, "upper_mark_eV": -2.5}, "O 2p": {"electrons_per_atom": 4.4, "centre_eV": -2.85, "lower_mark_eV": -7.8, "upper_mark_eV": -0.5}, "N 2p": {"electrons_per_atom": 2.5, "centre_eV": -5.41, "lower_mark_eV": -9.1, "upper_mark_eV": -0.6}}, "shares_within_0.3_eV_of_the_valence_band_top_percent": {"N 2p": 38, "O 2p": 30, "C 2p": 26, "H 1s": 4, "the rest": 2}, "shares_within_0.3_eV_of_the_conduction_band_bottom_percent": {"O 2p": 47, "N 2p": 33, "C 2p": 16, "the rest": 3}, "shares_of_the_highest_filled_state_percent": {"N 2p": 36, "C 2p": 30, "O 2p": 28, "H 1s": 3, "the rest": 2}, "shares_of_the_lowest_empty_state_percent": {"O 2p": 48, "N 2p": 32, "C 2p": 17, "the rest": 2}}, "ground_state": {"method": "r²SCAN+rVV10", "program": "our DFT code", "energy_above_hull_meV_per_atom": 663, "magnetic_order": "none"}, "notes_on_the_results": {"notes": ["The remaining notes are on the crystal's structure and ground state.", "Its volume ends 6% smaller than in the measured structure from which it began. The calculation leaves out thermal and zero-point expansion."]}, "run_times": {"this_property": ["Our DFT code, r²SCAN+rVV10 single point with density of states (64 atoms, 3×3×3 k-mesh, 7×7×7 k-mesh for the density of states): 4.5 min on 16 vCPUs (Intel Xeon)."]}}